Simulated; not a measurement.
{"formula": "BaS", "space_group": "Fm-3m", "property": "point defect", "of": {"defect": "Na on Ba's site"}, "method": {"name": "r²SCAN+rVV10 supercell at one k-point, searched from several starting structures in PBEsol, corrected for its size, and set against HSE06's band edges", "program": "VASP 6.6.1, with our DFT code for the band edges and the permittivity, and pydefect 0.10.1 for the correction", "known_error": "Twenty-four acceptors' levels were 0.26 eV from measured ones on average, and mostly too deep, and localised holes were up to 0.8 eV too deep; formation energies were 0.5 eV off for Schottky and Frenkel pairs, nearly all in halides, and a like calculation of neutral oxygen vacancies was 0.8 eV off."}, "notes": ["Charges from +3 to −1 were calculated, in a supercell of 54 atoms whose images lie 13.6 Å apart. There, at one mean-value k-point, away from Γ, VASP relaxed 15 defect structures with PBEsol, and then, with r²SCAN+rVV10, the best at each charge that the defect held. A relaxation stops, often at its first step in the second functional, once it is predicted to gain under 4 meV more in the first or 8 meV in the second, and that gain is counted. One that runs out of steps may have up to 50 meV left. The size correction (after Kumagai and Oba) uses a static permittivity of 12.7.", "The remaining notes are on the crystal's structure and ground state.", "The gap in r²SCAN+rVV10 is typically 20 to 30% too narrow, by our tests."], "caution": "Some of these results are doubtful; see the notes after them.", "values": {"host_band_gap_eV": 3.12, "stable_charges": [1, 0, -1], "transition_levels": [{"charges": "+1/0", "above_valence_band_eV": null, "below_conduction_band_eV": null}, {"charges": "0/-1", "above_valence_band_eV": 0.56, "below_conduction_band_eV": 2.56, "kind": "hole localised at the defect"}], "formation_energy_with_fermi_level_at_valence_band_top_eV": {"+1": 0.94, "0": 1.25, "-1": 1.81}, "formation_energy_with_fermi_level_in_mid_gap_eV": 0.25, "growth_for_these_energies": {"favours_the_defect": "most", "chemical_potentials_from_elements_at_0_K_eV": {"Na": -1.79, "Ba": -4.67}, "in_equilibrium_with": ["solid Na₂S₂ from the Materials Project"]}, "unpaired_electrons": {"+1": 0, "0": 1, "-1": 0}, "capture_of_a_carrier": {"charge_before": 0, "captures": "electron", "zero_phonon_line_eV": 2.56, "relaxation_energy_eV": 0.5, "mean_phonon_energy_meV": 20, "huang_rhys_factor": 25.1, "classical_barrier_to_nonradiative_capture_eV": 2.11, "emission_peak_if_radiative_eV": 2.06, "emission_width_at_300_K_eV": 0.39}}, "structure": {"cell": {"a": 6.392}, "sites": [["Ba", "4a", 0, 0, 0], ["S", "4b", 0.5, 0.5, 0.5]], "relaxed_in": "r²SCAN+rVV10", "starting_structure": "a measured one from the Crystallography Open Database"}, "ground_state": {"method": "r²SCAN+rVV10", "program": "our DFT code", "energy_above_hull_meV_per_atom": 0, "magnetic_order": "none"}, "notes_on_the_results": {"notes": ["Aligned by the mean electrostatic potential, HSE06's valence-band top lies 0.40 eV below r²SCAN+rVV10's, and its conduction-band bottom 0.31 eV above r²SCAN+rVV10's, whose gap is 2.41 eV with the supercell's settings. Unless it is said below, a deep level stays put while those edges move, so its depth changes by that edge's shift.", "The level (+1/0) isn't settled, since if the localised hole comes out too deep, it comes out too near the valence band. The crossing (+1/−1) doesn't depend on that, and lies 0.43 eV above the valence-band top. At the level (0/−1) the hole is localised on a single S (one with 5 Ba and 1 Na neighbours). Its energy is taken from the orbital that it empties, in the distorted cell with that orbital filled, since r²SCAN would spread it out, and moves with the valence-band top from r²SCAN to HSE06.", "At a charge of −1, it has 6 S at 3.18 to 3.23 Å, where Ba had 6 S at 3.20 Å. At a charge of +1, it has 6 S at 2.79 to 3.34 Å, where Ba had 6 S at 3.20 Å, and lies 0.6 Å off the site, and 2 S atoms have moved 1.2 Å towards the defect's site, and two S have formed a bond of 2.13 Å. At a charge of 0 the defect has the localised hole. 68% of its orbital is on one S, with 7% on another S, 6.3 Å away. The first S's 5 bonds to Ba, of 3.16 Å, lengthen by between 0.04 and 0.10 Å, and its bond to Na, of 3.18 Å, lengthens by 0.40 Å.", "At a charge of 0 the defect can capture an electron from the conduction-band bottom, which frees 2.56 eV. The atoms then move, by 3.1 amu^½ Å in mass-weighted distance, and give 0.50 eV to phonons, so the emission peaks at 2.06 eV. Of that relaxation, 0.23 eV is the correction for the cell's size, mostly for the ions' polarisation beyond it. The motion and its forces are only those within the cell. By the forces that set off that motion, the phonons' mean energy is 20 meV, and so the Huang–Rhys factor is 25. That makes the band 0.24 eV wide at half its height in the cold, and 0.39 eV at 300 K. The two states' parabolas cross 2.1 eV up, which is the classical barrier to capture without light. Any error in HSE06's gap passes into these energies. Stiff modes rule the phonons' mean energy, so the Huang–Rhys factor is a lower bound. In our tests in GaN, this method's emission peaks were 0.15 to 0.9 eV too low.", "These numbers aren't settled, and are only for information. Counted from the valence-band top, the runs put the level (+1/0) at 0.31 eV.", "With the Fermi level less than 1.31 eV below the conduction-band bottom its energy is below zero, so it would form until it had pushed the Fermi level back.", "The charge 0 is stable by only 0.12 eV, which is within this method's error, so it may not be stable at all. This Na has no valence electron left to give once the defect's charge is −1, so at +1 the further holes are on the host's atoms. Only the nearest neighbours are listed, so longer bonds may be left out. HSE06 often makes so wide a gap too narrow, by a few tenths of an eV or, in the widest, by over 2 eV, so levels may lie further from one edge or both than is given, and one just inside the true gap may be missed. The edges' error also passes into the formation energies of charged states, and of those with a shallow or localised carrier."]}, "run_times": {"this_property": ["Our DFT code, r²SCAN single point, 2 runs (2 atoms): 4 s (5×5×5 k-mesh) and 4 s (8×8×8 k-mesh) on 4 vCPUs (AMD EPYC).", "Our DFT code, r²SCAN single point with band energies, 3 runs (2 atoms, 5×5×5 k-mesh): from 3 s (bands at 6 k-points) to 5 s (bands at 47 k-points) on 4 vCPUs (AMD EPYC), summing to 12 s.", "Our DFT code, HSE06 single point with band energies (2 atoms, 5×5×5 k-mesh, bands at 2 k-points): 10 s on 16 vCPUs (Intel Xeon).", "Our DFT code, r²SCAN single point with band energies (2 atoms, 7×7×7 k-mesh, bands at 4 k-points): 4 s on 4 vCPUs (Intel Xeon).", "Our DFT code, r²SCAN DFPT Γ-point phonons, permittivity and Born charges with their ground state (2 atoms, 6×6×6 k-mesh, further k-points of its own for the field's response): 11 s on 4 vCPUs (Intel Xeon).", "pydefect, finite-size charge corrections, 18 runs: 1 to 3 s each on 4 vCPUs, summing to 37 s.", "Its runs, timed or not, include those on the perfect crystal, and any on an element, but not those behind its hull of competing phases."]}}